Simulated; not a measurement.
{"subject": "Diffusion of one Ga adatom on Os(0001)", "series": ["Adatoms on Os(0001), in which the adatom changes", "Ga adatoms on metals' close-packed faces, in which the substrate's metal changes"], "substrate": "The cell has Os₆₄ and one adatom, in 10.92 × 10.92 Å at 60°, and is 22.0 Å high. It was cut from the hcp crystal (a = 2.731 Å in r²SCAN+rVV10, and r²SCAN+rVV10's c/a of 1.578), with close-packed rows along x, and its lowest 32 atoms are held. The clean slab was relaxed in each semilocal method, also from one random shake, which found nothing lower by over 0.02 eV. No other reconstruction was tried, whatever the real face does.", "method": {"r²SCAN+rVV10": "Plane-wave PAW in the DFT code, with a cutoff of 570 eV (the middle of a smooth one), 3 × 3 k-points centred on Γ, Gaussian smearing of 0.15 eV extrapolated to zero, and a dipole correction. Sites and saddles were run without spin, unless a test of each found a lower magnetic state. Each site and saddle is converged to 0.03 eV/Å on DFT's own forces, and each saddle's DFT curvature along its path is negative or nearly zero, unless a doubt says otherwise. Forces had an SCF tolerance of 1e-6 eV an atom, which is looser than the default. Each energy had the default, and the program's search for lower electronic states.", "PBEsol": "Converged in the same way at its own lattice constant (-0.1%), with a cutoff of 420 eV. Its points began at r²SCAN+rVV10's, and it had no search of its own for other sites or paths.", "RPBE": "Converged in the same way at its own lattice constant (+1.2%), with a cutoff of 420 eV. Its points began at r²SCAN+rVV10's, and it had no search of its own for other sites or paths.", "search": "The learned potential PET-MAD-S v1.6.0, corrected to this case's 13 r²SCAN+rVV10 points, proposed the structures. From 6 unlike places it found 2 sites and traced 2 paths between sites, and 4 exchanges with one surface atom, of which DFT followed the lowest if it came within about 0.6 eV of the hops. Every energy here is DFT's, but which sites a saddle joins, and the stability of each point in other directions, rest on that corrected potential. An exchange that DFT didn't follow can still end far below the adatom's lowest site.", "left_out": "The energies have no zero-point or thermal part, and no spin–orbit coupling. The cell is neutral, and the surface has no defects but those named."}, "known_errors": ["Against 87 measured barriers on flat faces, mostly of metals, r²SCAN+rVV10's median error is 26% (0.08 eV), more often too high than too low, which misses our mark of 20%. Between cases that share an adatom or a substrate and differ by over 0.1 eV, it has the right order in 169 of 186 pairs, with a mean error of 47% of the mean difference. The measurements have errors too, and those of different laboratories sometimes differ severalfold. On the 67 that all three have, the median errors are 25% in r²SCAN+rVV10, 26% in PBEsol and 19% in RPBE.", "Against 26 measured adsorption energies of metal atoms, nearly all on metals, r²SCAN+rVV10's median error is 26% (0.53 eV; always guessing the measured median gives 15%), and it binds too strongly in 21. That misses our mark of 10%.", "A harder search from other starts, begun on another potential, was made for 24 random cases of this sort. It changed none of 31 barriers by over 0.03 eV, and 2 more had a value in only one of the searches. Rearranged structures are only met by chance, and it met one over 0.1 eV below the usual search's lowest in 1 of those cases. In one its lowest site was 1.6 eV (20%) higher.", "In 15 random cases on flat metals, two more layers with a finer k-mesh and more vacuum changed barriers by a mean of 0.01 eV (2% of their mean size) and at most 0.03 eV, and adsorption energies by a mean of 0.04 eV (1% or less of their mean size) and at most 0.14 eV. In 1 case the larger cell gave no barrier. In one more the two cells' lowest sites were unlike structures, 2.8 eV apart.", "In 11 random cases on flat metals, a wider cell changed barriers by a mean of 0.01 eV (3% of their mean size) and at most 0.07 eV, and adsorption energies by a mean of 0.04 eV (1% of their mean size) and at most 0.11 eV. In one more the two cells' lowest sites were unlike structures, 1.1 eV apart."], "meanings": "An adsorption energy is from the clean slab and the free atom, and is negative where the atom binds. A barrier for hopping is the highest saddle on the lowest route that was found from the adatom's lowest site to a copy of it, less that site's energy. A structure counts as rearranged, and not as a site, if an atom of the slab has left its place, or if the adatom lies over 2 Å below where it would touch the slab from above (by covalent radii).", "energies_eV": {"barrier for hopping, in the easiest direction": {"r²SCAN+rVV10": 0.215, "PBEsol": 0.189, "RPBE": 0.152}, "adsorption energy": {"r²SCAN+rVV10": -3.907, "PBEsol": -3.905, "RPBE": -3.064}}, "agreement_between_methods": ["The barrier for hopping spans 0.063 eV among these 3 methods, or 34% of their mean size.", "The adsorption energy spans 0.843 eV among these 3 methods, or 23% of their mean size.", "They agree on the sign of each energy that more than one of them gives."], "rates_per_second": {"about": "At 25, 100, 250 and 400 °C, for crossing one copy of that saddle from the site that its barrier counts from, by transition-state theory with no tunnelling or recrossing. Every method takes r²SCAN+rVV10's prefactors, which treat the adatom alone, on a held slab, as a quantum harmonic oscillator. The prefactors haven't been checked against measurements, and an error of 0.1 eV in a barrier changes a rate 49-fold at 25 °C and 5.6-fold at 400 °C.", "hopping, in the easiest direction": {"prefactor": "2.7e12, 2.7e12, 2.7e12, 2.7e12 (from vibrations of 3.0, 3.0 and 5.5 THz at the site, and 3.7 and 5.2 THz across the saddle)", "note": "The barrier is under 3 kT from 400 °C in RPBE. The motion is then no longer by separate hops, and the rate is only a scale.", "r²SCAN+rVV10": "6.3e8, 3.4e9, 2.3e10, 6.6e10", "PBEsol": "1.7e9, 7.5e9, 4.1e10, 1.0e11", "RPBE": "7.3e9, 2.4e10, 9.2e10, 2.0e11", "fastest_over_slowest": "12, 7.1, 4, 3"}}, "routes_in_r²SCAN+rVV10": {"barrier for hopping, in the easiest direction": "Routes of this height span the whole plane. On the corrected potential one of them has 2 moves, of 1.6 and 1.6 Å, and advances by (2.7, 0.0) Å."}, "sites_and_saddles_in_r²SCAN+rVV10": {"lowest site": {"place": "an hcp hollow (above an atom of the second layer)", "nearest_neighbours_A": "3 Os at 2.52", "height_over_the_clean_slab's_outermost_atom_A": 1.91, "most_displaced_atom_of_the_slab": "Os, by 0.10 Å", "adatom's_Bader_charge_e": 0.35, "adatom's_Hirshfeld_moment_muB": 0.0, "change_in_the_work_function_eV": -0.33, "atoms_around_the_adatom_A": "Ga 0.00 0.00 0.00; Os 0.00 1.68 -1.89; Os 1.45 -0.84 -1.89; Os -1.45 -0.84 -1.89; Os -2.75 1.59 -1.92; Os 2.75 1.59 -1.92; Os 0.00 -3.18 -1.92; Os 0.00 0.00 -4.00"}, "saddle of the hop": {"energy_over_the_lowest_site_eV": 0.215, "place": "0.3 Å from a bridge", "nearest_neighbours_A": "2 Os at 2.48, 1 Os at 2.88", "height_over_the_clean_slab's_outermost_atom_A": 2.01, "most_displaced_atom_of_the_slab": "Os, by 0.10 Å", "adatom's_Bader_charge_e": 0.37, "adatom's_Hirshfeld_moment_muB": 0.0, "change_in_the_work_function_eV": -0.36, "adatom's_rough_share_of_the_motion_along_the_path": 0.98, "atoms_around_the_adatom_A": "Ga 0.00 0.00 0.00; Os 0.46 -1.41 -1.99; Os -0.99 1.11 -1.99; Os 1.81 1.04 -1.99; Os -2.34 -1.35 -2.01; Os 3.15 -1.34 -2.02; Os 0.42 3.40 -2.02"}, "other site 1": {"energy_over_the_lowest_site_eV": 0.181, "place": "an fcc hollow (above no atom of the second layer)", "nearest_neighbours_A": "3 Os at 2.55", "height_over_the_clean_slab's_outermost_atom_A": 1.97, "most_displaced_atom_of_the_slab": "Os, by 0.08 Å", "adatom's_Bader_charge_e": 0.37, "adatom's_Hirshfeld_moment_muB": 0.0, "change_in_the_work_function_eV": -0.36, "atoms_around_the_adatom_A": "Ga 0.00 0.00 0.00; Os 1.43 0.82 -1.95; Os -1.43 0.82 -1.95; Os 0.00 -1.65 -1.95; Os -2.74 -1.58 -1.98; Os 0.00 3.17 -1.98; Os 2.74 -1.58 -1.98"}}, "clean_surface": {"work_function_eV": {"r²SCAN+rVV10": 5.48, "PBEsol": 5.47, "RPBE": 5.2}, "top_layer's_d_band_centre_from_the_Fermi_level_eV": {"r²SCAN+rVV10": {"Os": -1.7}}}, "free_atom": {"moment_muB": {"r²SCAN+rVV10": 1.0, "PBEsol": 1.0, "RPBE": 1.0}}, "run_times": ["r²SCAN+rVV10 relaxation of a bulk metal in the DFT code (2 atoms): 18 s on 8 vCPUs (AMD EPYC).", "r²SCAN+rVV10 relaxation of a clean slab (64 atoms): 483 s on 16 vCPUs (AMD EPYC).", "search for sites and paths on the learned potential PET-MAD-S v1.6.0 (65 atoms): 377 s on 8 vCPUs (AMD EPYC).", "r²SCAN+rVV10 single points that steer the search in the DFT code, 2 runs (65 atoms): 10 to 20 s each on one H100.", "search for sites and paths on the learned potential PET-MAD-S v1.6.0, corrected to the DFT points so far, 2 runs (65 atoms): 154 to 258 s each on 8 vCPUs (AMD EPYC).", "r²SCAN+rVV10 points that settle a minimum, and its search for lower states, in the DFT code, 2 runs (65 atoms): 46 to 48 s each on one H100.", "r²SCAN+rVV10 points that settle a saddle, and its search for lower states, in the DFT code (65 atoms): 55 s on one H100.", "r²SCAN+rVV10 single point of a clean slab, with the search for lower states, in the DFT code (64 atoms): 1,715 s on 16 vCPUs (Intel Xeon).", "r²SCAN+rVV10 states of a free atom in the DFT code (1 atoms): 394 s on 8 vCPUs (Intel Xeon).", "r²SCAN+rVV10 single points for the adatom's vibrations in the DFT code, 2 runs (65 atoms): 24 s each on one H100.", "PBEsol relaxation of a bulk metal in the DFT code (2 atoms): 9 s on 8 vCPUs (AMD EPYC).", "PBEsol relaxation of a clean slab, 2 runs (64 atoms): 23 to 319 s each on 16 vCPUs (AMD EPYC).", "PBEsol single point of a clean slab, with the search for lower states, in the DFT code (64 atoms): 318 s on 16 vCPUs (AMD EPYC).", "PBEsol states of a free atom in the DFT code (1 atoms): 41 s on 8 vCPUs (AMD EPYC).", "PBEsol points that settle a minimum, and its search for lower states, in the DFT code, 2 runs (65 atoms): 25 to 30 s each on one H100.", "PBEsol points that settle a saddle, and its search for lower states, in the DFT code (65 atoms): 46 s on one H100.", "RPBE relaxation of a bulk metal in the DFT code (2 atoms): 9 s on 8 vCPUs (AMD EPYC).", "RPBE relaxation of a clean slab, 2 runs (64 atoms): 32 to 323 s each on 16 vCPUs (AMD EPYC).", "RPBE single point of a clean slab, with the search for lower states, in the DFT code (64 atoms): 361 s on 16 vCPUs (AMD EPYC).", "RPBE states of a free atom in the DFT code (1 atoms): 42 s on 8 vCPUs (AMD EPYC).", "RPBE points that settle a minimum, and its search for lower states, in the DFT code, 2 runs (65 atoms): 27 to 35 s each on one H100.", "RPBE points that settle a saddle, and its search for lower states, in the DFT code (65 atoms): 35 s on one H100."]}